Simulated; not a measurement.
{"formula": "CaSi2", "space_group": "I4_1/amd", "property": "Seebeck coefficient against doping and temperature", "of": {"carriers": "electrons"}, "method": {"name": "Boltzmann equation at a constant relaxation time, on HSE06's bands with spin–orbit coupling, as our own script fitted them to its levels and r²SCAN's", "program": "The DFT code and BoltzTraP2 26.3.1", "known_error": "In our tests on five undoped semimetals at 300 K, it had the wrong sign in two, and missed the measured coefficients by 8 to 79 μV/K, while it gave another, Fe₂VAl, a false gap of about 1 eV. In later tests with the DFT code on ScAs and WSi₂, whose bands overlap by over 1 eV, it had the right signs, and missed their small coefficients by up to 7 μV/K. Our only test on a doped crystal whose bands overlap by over 0.1 eV in r²SCAN was Cu₃SbSe₄, which is really a semiconductor, and there it missed measured coefficients by up to 370 μV/K."}, "notes": ["Each mass is that of one parabolic band with as many electrons and the same conductivity or Seebeck coefficient. Those are of the electrons alone, and count the undoped crystal's own among them.", "The values without an axis are for grains of all orientations side by side.", "While one sign of carrier conducts, the coefficient depends on how the relaxation time changes with energy, and not on its length. The second set of values has scattering in proportion to the density of states, which in doped crystals missed measurements by more, nearly always falling short, and sometimes had the wrong sign. Among undoped semimetals it had the measured sign in CoSi, NbP, NbAs, TaAs and ScAs, but on r²SCAN's bands not in Fe₂VAl.", "Doping only moves the Fermi level in the static crystal's bands, which is crude at 10²¹ per cm³. Phonon drag and polarons are left out, and whether the crystal can be so doped or so heated isn't calculated.", "The remaining notes are on the crystal's structure and ground state.", "A real form can lie above another if it is made at high pressure or temperature. DFT can also misrank two forms, as r²SCAN puts rutile above anatase, and hcp Co above bcc."], "caution": "Some of these results are doubtful; see the notes after them.", "structure": {"origin_choice": 2, "cell": {"a": 4.261, "c": 13.516}, "sites": [["Ca", "4a", 0, 0.75, 0.125], ["Si", "8e", 0, 0.25, 0.2902]], "relaxed_in": "r²SCAN", "starting_structure": "a calculated one from the Materials Project"}, "values": {"seebeck_coefficient_microvolt_per_K": null}, "ground_state": {"method": "r²SCAN", "program": "dft", "energy_above_hull_meV_per_atom": 24, "magnetic_order": "none"}, "notes_on_the_results": {"notes": ["The interpolation misses further points by about 13 meV, which is more than our check allows. So the figures are only a guide, and aren't counted as this crystal's values.", "The bands are r²SCAN's, corrected by a fit to HSE06's own levels at 80 k-points. Near the edges the fit misses a point that is left out of it by about 9 meV, on average.", "The bands have an overlap of 1.37 eV, against an overlap of 1.19 eV in r²SCAN with spin–orbit coupling. A narrow gap or an overlap can change much with the method, and these results with it.", "Within 0.3 eV of their bottom, the conduction bands have minima at a point near k = (0.34, 0, 0.99) (4 valleys). Here k is in the reciprocal axes of the conventional cell. Valleys with a barrier of under 15 meV between them count as one.", "BoltzTraP2 interpolated the bands from 688 k-points that symmetry leaves distinct, and misses further points in and around the overlap by about 13 meV.", "If the real crystal has a gap, even HSE06 may leave it too narrow or closed, since the structure was relaxed without one, which can move the bonds that set it.", "The undoped crystal's own electrons and holes change the coefficient by 10 μV/K or more up to 10²¹ per cm³ at 300 K, up to 10²¹ at 600 K and up to 10²¹ at 900 K, and the second set's often at heavier doping and lower temperature too. Those values hang on the overlap, and on giving electrons and holes the same relaxation time.", "The undoped values hang on the overlap, and the coefficient above all on the assumption that electrons and holes have the same relaxation time.", "The highest power factor is sought among the dopings of 10¹⁷ to 10²¹ per cm³ that give the coefficient the carriers' own sign, and leave the Fermi level within 0.5 eV of the overlap. At 300, 600 and 900 K it is still rising at one of those limits. At 300, 600 and 900 K its coefficient is under 100 μV/K in size, so the carriers' own conduction of heat would leave a poor thermoelectric.", "The remaining notes are on the crystal's structure and ground state.", "The crystal lies 24 meV per atom above another structure of this formula, one from the Materials Project in space group R-3m."]}, "run_times": {"this_property": ["r²SCAN+SOC single point with band energies, 7 runs (6 atoms, 400 k-points): from 6 s (bands at 12 k-points) to 15 s (bands at 266 k-points) on 16 vCPUs, summing to 62 s.", "Gaussian-process model of a hybrid's correction to the bands, 4 runs: 1 to 2 s each on 4 vCPUs (AMD EPYC), summing to 7 s.", "HSE06+SOC single point with band energies, 3 runs (6 atoms, 75 k-points, light settings): from 20 s to 72 s (both of those: bands at 20 k-points) on 16 vCPUs, summing to 1.9 min.", "BoltzTraP2, band interpolation and Boltzmann transport (6 atoms, 8 bands, 688 irreducible k-points): 22 s on 4 vCPUs (AMD EPYC).", "BoltzTraP2, band interpolation and search for valleys (6 atoms, 8 bands, 688 irreducible k-points): 16 s on 4 vCPUs (AMD EPYC).", "Together these used 50 vCPU-minutes."]}}